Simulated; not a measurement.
{"formula": "C11H13N3O3", "space_group": "P-1", "property": "band gap", "method": {"name": "HSE06, without phonons or spin–orbit coupling, but for the values that name the coupling", "program": "dft", "known_error": "In our tests on crystals of molecules or rare-gas atoms, HSE06's gap was 2 to 4.6 eV narrower than our G₀W₀'s and 3.8 narrower than one measured band gap, though 0.3 above one edge of absorption."}, "notes": ["HSE06's band edges were sought on its k-mesh, at points where the ground state's bands lie at or near their edges, and where its own levels pointed to a narrower gap. So a place that symmetry doesn't fix is usually taken from those bands, and is only rough.", "Coordinates of k are in the reciprocal axes of the conventional cell."], "values": {"band_gap_eV": 5.01, "gap_type": "direct", "valence_top_at": "near k = (−0.13, 0.41, 0.12)", "conduction_bottom_at": "near k = (−0.13, 0.41, 0.12)", "least_direct_gap_eV": 5.01, "band_gap_with_spin_orbit_eV": 5.01}, "structure": {"cell": {"a": 6.391, "b": 7.256, "c": 11.983, "alpha": 99.3, "beta": 97.42, "gamma": 89.5}, "sites": [["C", "2i", 0.0616, 0.2038, 0.4575], ["C", "2i", 0.0577, 0.2903, 0.5693], ["C", "2i", 0.1255, 0.5433, 0.2736], ["C", "2i", 0.1323, 0.6504, 0.3924], ["C", "2i", 0.1246, 0.825, 0.6174], ["C", "2i", 0.2957, 0.2566, 0.9241], ["C", "2i", 0.2808, 0.8964, 0.1954], ["C", "2i", 0.319, 0.6813, 0.4671], ["C", "2i", 0.3149, 0.7679, 0.5791], ["C", "2i", 0.3837, 0.7122, 0.1818], ["C", "2i", 0.4388, 0.3538, 0.8664], ["H", "2i", -0.0087, 0.585, 0.2179], ["H", "2i", 0.0545, 0.2971, 0.0106], ["H", "2i", 0.1068, 0.3938, 0.2729], ["H", "2i", 0.211, 0.1574, 0.4298], ["H", "2i", 0.203, 0.3125, 0.6279], ["H", "2i", 0.1114, 0.8827, 0.1674], ["H", "2i", 0.1529, 0.8997, 0.9357], ["H", "2i", 0.1228, 0.8911, 0.7052], ["H", "2i", 0.204, 0.6896, 0.8995], ["H", "2i", 0.301, 0.9597, 0.2853], ["H", "2i", 0.35, 0.9887, 0.1467], ["H", "2i", 0.4677, 0.6342, 0.4384], ["H", "2i", 0.4593, 0.7867, 0.6382], ["O", "2i", 0.0881, 0.7751, 0.9187], ["O", "2i", 0.1521, 0.3662, 0.9674], ["O", "2i", 0.3108, 0.0891, 0.9281], ["N", "2i", 0.3139, 0.5621, 0.2204], ["N", "2i", 0.4383, 0.4127, 0.1988], ["N", "2i", 0.4127, 0.5361, 0.8537]], "relaxed_in": "r²SCAN+rVV10", "starting_structure": "a measured one from the Crystallography Open Database"}, "ground_state": {"method": "r²SCAN+rVV10", "program": "dft", "energy_above_hull_meV_per_atom": 203, "band_gap_eV": 4.17, "magnetic_order": "none"}, "notes_on_the_results": {"notes": ["The valence bands are as high at the zone-boundary point k = (0.5, 0.5, −0.5), to within 0.01 eV.", "The conduction bands are as low at a point near k = (0.25, 0.5, −0.08), to within 0.01 eV.", "Spin–orbit coupling doesn't change the gap in r²SCAN on this structure, and so is taken not to change HSE06's.", "The remaining notes are on the crystal's structure and ground state.", "Its volume ends 9% smaller than in the measured structure from which it began. The calculation leaves out thermal and zero-point expansion."]}, "run_times": {"this_property": ["HSE06 single point with band energies (60 atoms, 12 k-points, bands at 10 k-points): 60 s on 16 vCPUs (Intel Xeon).", "r²SCAN single point, 2 runs (60 atoms): 5 s (24 k-points) and 30 s (80 k-points) on 16 vCPUs.", "r²SCAN single point with band energies, 2 runs (60 atoms, 24 k-points): 29 s (bands at 54 k-points) and 32 s (bands at 105 k-points) on 16 vCPUs (Intel Xeon).", "r²SCAN+SOC single point with band energies (60 atoms, 24 k-points, with a search for the band edges over many further k-points): 2.1 min on 16 vCPUs (Intel Xeon).", "Together these used 75 vCPU-minutes.", "Of these, the runs added for a study of the band edges with spin–orbit coupling (methods run: r²SCAN, r²SCAN+SOC) used 59 vCPU-minutes.", "A calculation may also rest on runs that weren't added for it."]}}